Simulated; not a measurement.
{"formula": "HgIn2Te4", "space_group": "I-4", "property": "relaxed structure and ground state", "method": {"name": "optB86b-vdW", "program": "VASP 6.6.1", "in_general": "The crystal is relaxed with density functional theory in VASP, a plane-wave PAW code, using optB86b-vdW, a nonlocal van der Waals functional, with spin. DFT starts from a learned potential's guess (PET-MAD or PET-OMat) where that lies near the starting structure, and from the starting structure too where the guess goes far. A few collinear magnetic orders are tried wherever a moment survives, and the relaxation keeps the starting symmetry unless such an order lowers it. All this is at 0 K, for perfectly ordered crystals, without zero-point energy, spin–orbit coupling or a Hubbard U. VASP gives the energies, forces and stresses, and our own optimiser moves the atoms and the cell, with the stress corrected for the finite cutoff.", "caveats": ["Spin–orbit coupling, which is left out, may narrow or close this gap. In our tests on 257 tellurides, pooled over methods from PBE and r²SCAN to hybrids and G₀W₀, it took 0.2 eV off the gap in the median, and up to 0.6.", "Two orderings of Hg and In have been reported. This is the one in I-4, and the one in I-42m is calculated apart."]}, "structure": {"cell": {"a": 6.291, "c": 12.503}, "sites": [["Hg", "2a", 0, 0, 0], ["In", "2b", 0, 0, 0.5], ["In", "2c", 0, 0.5, 0.25], ["Te", "8g", 0.2177, 0.278, 0.6402]], "relaxed_in": "optB86b-vdW", "starting_structure": "a measured one from the Crystallography Open Database", "before_relaxation": {"space_group": "I-4", "cell": {"a": 6.186, "c": 12.37}, "sites": [["Hg", "2a", 0, 0, 0], ["In", "2b", 0, 0, 0.5], ["In", "2c", 0, 0.5, 0.25], ["Te", "8g", 0.23, 0.27, 0.635]]}}, "values": {"volume_Å3_per_atom": 35.35, "density_g_per_cm3": 6.31, "formation_energy_eV_per_atom": -0.24, "band_gap_eV": 0.43, "least_direct_gap_eV": 0.43, "magnetic_order": "none"}, "measured": ["Measured at an unlisted temperature: a = 6.186 Å and c = 12.370 Å (Hahn et al., Zeitschrift für anorganische und allgemeine Chemie 279, 241, 1955; COD 1537380). The relaxed volume is 4.5% larger. In the measured cell, the relaxed fractional coordinates put every atom within 0.12 Å of its measured place."], "notes_on_the_results": {"notes": ["Relaxed HgIn₂Te₄: space group I-4, 7 atoms in the primitive cell, 35.35 Å³ per atom, 6.31 g/cm³", "Neighbours: Hg has 4 Te at 2.86 Å [HgTe₄ tetrahedron, angles 104 to 112°]. In1 has 4 Te at 2.83 Å [InTe₄ tetrahedron, angles 103 to 113°]. In2 has 4 Te at 2.85 Å [InTe₄ tetrahedron, angles 103 to 122°]. Te has 2 In at 2.83 and 2.85 Å and 1 Hg at 2.86 Å.", "Formation energy: −0.240 eV per atom, from β-Hg (space group I4/mmm; optB86b-vdW puts this form 20 meV per atom lower than α-Hg), tetragonal In (space group I4/mmm) and trigonal Te (space group P3_121).", "Magnetism: no moments survive from a start with parallel spins.", "Band gap (optB86b-vdW): 0.43 eV, direct, at Γ. Spin–orbit coupling, which is left out, may narrow or close this gap. In our tests on 257 tellurides, pooled over methods from PBE and r²SCAN to hybrids and G₀W₀, it took 0.2 eV off the gap in the median, and up to 0.6."]}, "run_times": {"this_calculation": ["VASP, optB86b-vdW single point, 2 runs (7 atoms): 39 s (16 k-points, spin-polarised, light settings) and 1.8 min (128 k-points) on 16 vCPUs (AMD EPYC).", "The learned potential PET-OMat, finite-difference Hessian to precondition DFT's relaxation, 2 runs (7 atoms): 8 to 12 s each on 4 vCPUs (Intel Xeon).", "VASP, optB86b-vdW relaxation, 2 runs (7 atoms): 2.3 min (75 k-points, 3 steps) and 3.5 min (36 k-points, 4 steps) on 16 vCPUs.", "VASP, optB86b-vdW single point with band energies (7 atoms, 75 k-points, bands at 83 k-points): 91 s on 16 vCPUs (AMD EPYC).", "Together these used 2.6 vCPU-hours."]}}